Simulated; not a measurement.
{"formula": "Mg2ZrCu", "space_group": "P4mm", "property": "optical response and colour of a metal", "method": {"name": "r²SCAN", "program": "dft", "known_error": "In our tests on 21 metals, its reflectance near 633 nm missed the measured one by 4 percentage points in the median, but by 19 to 28 in copper, TiN and AuAl₂, and in an earlier test by 38 in VN."}, "notes": ["The spectrum is that of independent particles, without local fields or spin–orbit coupling. The free electrons' damping isn't calculated, but taken as 0.1 eV. The transitions between bands are smeared by 0.1 eV, and their lifetimes, which would smooth peaks and dips, are left out.", "A reflectance is a flat surface's at normal incidence, and the colour is that of its mirror reflection in daylight. They and ε are means over polarisations. The film is free-standing and has that mean ε, and the sunlight is AM1.5G. The sphere is far smaller than the wavelength, and a value for a range is a mean over photon energy. The dip is the lowest clear local minimum from 390 to 750 nm, and its place is only rough.", "r²SCAN puts the filled d bands of Cu too high, so any transitions from them begin too low, in a true metal by some tenths of an eV. These are the figures of the magnetic order that is given, and can change much with that order. The plasma energy and colour can be far off if the moments are false.", "The lowest plasmon is taken as the first energy at which ε₁ rises through zero with an ε₂ under 2, or under 5 if that zero is sharp. The strongest peak of energy loss can lie far higher. Over 8 eV ε₁ often grazes zero, so the plasmon can be many eV wide, and another zero could have counted. Its energy hasn't been tested against measurement.", "The remaining notes are on the crystal's structure and ground state.", "r²SCAN can give a metal moments that are too large, or that the real one lacks, and can choose the wrong order."], "caution": "The crystal's structure or ground state is in some doubt; see the notes after the results.", "structure": {"cell": {"a": 3.114, "c": 8.028}, "sites": [["Mg", "1a", 0, 0, 0], ["Mg", "1b", 0.5, 0.5, 0.2906], ["Zr", "1a", 0, 0, 0.5865], ["Cu", "1b", 0.5, 0.5, 0.802]], "relaxed_in": "r²SCAN", "starting_structure": "a calculated one from the Alexandria database"}, "values": {"unscreened_plasma_energy_of_free_electrons_eV": 5.18, "least_unscreened_plasma_energy_over_polarisations_eV": 4.27, "polarisation_of_plasmon_and_onset": "across c", "lowest_plasmon_eV": 13.17, "interband_onset_eV": null, "reflectance_percent": {"450 nm": 57, "550 nm": 52, "633 nm": 52, "650 nm": 52}, "permittivity_at_633_nm": {"ε1": 1.2, "ε2": 19}, "dip_in_reflectance": {"wavelength_nm": 620, "reflectance_percent": 52}, "interband_ε2": {"0.5 eV": 29, "0.75 eV": 32, "1 eV": 24, "1.25 eV": 18, "1.5 eV": 18, "2 eV": 19, "3 eV": 16, "5 eV": 4.1}, "colour_CIELAB": {"L*": 77, "a*": 2, "b*": -4, "C*": 4}, "sunlight_absorbed_by_an_opaque_piece_percent": 40, "daylight_through_a_10_nm_film_percent": 23, "width_of_hyperbolic_range_eV": 0.0, "absorption_of_a_small_sphere_in_water_um2_per_um3": {"400 to 700 nm": 14, "700 to 1350 nm": 6.5}, "mean_interband_ε2_from_800_to_2500_nm": 24}, "ground_state": {"method": "r²SCAN", "program": "dft", "energy_above_hull_meV_per_atom": 42, "magnetic_order": "ferromagnetic", "kind_of_order_is_decided_in_this_method": false}, "notes_on_the_results": {"notes": ["The free electrons' plasma energy is 5.18 eV (5.6 across c and 4.3 along c). The plasmon is given for light polarised across c, where the crystal conducts best. That polarisation's ε₁ first rises through zero at 2.09 eV, but with an ε₂ of 15 that is too damped to count as a plasmon. The lowest zero that is sharp, or has little loss, is the plasmon at 13.17 eV.", "For light polarised across c, the ε₂ of the transitions between bands is already over 1 at 0.3 eV, the lowest energy that is looked at, so no onset is given. A clear window, in which it stays under 1 just above the plasmon, is looked for only where the plasmon lies under 5 eV.", "At 633 nm, by axis, ε is −1.0 + 15i across c and 5.8 + 26i along c. Depending on the polarisation, it reflects 51% across c and 55% along c, a contrast of 4 points.", "The absorption of a small sphere of it in water has no strong, clear peak between 0.5 and 5 eV, but rises to 129 μm² per μm³ by 5 eV. The sphere's plasmon needs ε₁ near −3.5 and a small ε₂.", "From 1.13 eV to 2.09 eV, ε₁ is negative for one polarisation and positive for another, and that is the widest of several such stretches. But to count as hyperbolic it has to be larger in size than ε₂ in both, and no such range is 0.05 eV wide. Within that stretch it comes nearest at 1.32 eV, where ε is −10 + 18i across c and 6.6 + 23i along c.", "The remaining notes are on the crystal's structure and ground state.", "The crystal's relaxation began in space group Pmm2 with 4 atoms in the primitive cell, and ended within 0.03 Å of the higher symmetry of space group P4mm.", "Another structure of this formula, one from Alexandria in space group I4/mmm, lies 27 meV per atom below the crystal.", "The magnetic order is undecided, since the lowest states are too close to rank with confidence."]}, "run_times": {"this_property": ["r²SCAN single point with independent-particle optics (4 atoms, 3,072 k-points, 1,536-point k-mesh for the optics, 56 bands, k·p interpolation between the k-points, spin-polarised): 2.9 min on 4 vCPUs (Intel Xeon)."]}}